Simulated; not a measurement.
{"formula": "YAgZn4", "space_group": "F-43m", "property": "relaxed structure and formation energy", "method": {"name": "r²SCAN", "program": "dft", "known_error": "On alloys and other crystals with few anions or none in our tests, it missed measured formation enthalpies by 0.05 eV per atom and volumes by 1.5% on average. Its competing phases and elements may have used any of our builds. Put on one zero, their energies agreed within 0.13 meV per atom in nine of ten, but about one magnetic run in fifty ended in another state."}, "notes": ["A learned potential took the relaxation's first steps, and DFT finished it. No distortion of lower symmetry was looked for, except any that an order of spins or orbitals brings, so the crystal may be unstable against one.", "The hull is built from a list of measured and predicted phases of these elements, in the same method. Most of those were relaxed by a learned potential and then loosely by DFT, which in a few left the potential's cell as it was.", "In our tests the cohesive energies of 22 transition metals missed by 0.4 eV per atom on average, and a compound carries its elements' errors in proportion.", "The states at the Fermi level are averaged over about 0.1 eV.", "The formation energy is relative to hcp Y (ferromagnetic in r²SCAN, unlike the real metal; the moments lower that metal by about 40 meV per Y atom), fcc Ag and hcp Zn.", "Our list of phases has no other structure of this formula, so none was compared."], "values": {"formation_energy_eV_per_atom": -0.208, "energy_above_hull_meV_per_atom": 112, "cohesive_energy_eV_per_atom": 2.35, "band_gap_eV": 0.0, "states_at_fermi_level_per_eV_per_atom": 0.5, "unenhanced_sommerfeld_coefficient_mJ_per_K2_per_mol_of_atoms": 1.17, "density_g_per_cm3": 7.42, "volume_Å3_per_atom": 17.1, "magnetic_order": "none", "dimensions_of_bonding": 3, "is_polar": false, "nearest_neighbours_Å": {"Zn–Zn": 2.62, "Ag–Zn": 3.08, "Y–Zn": 3.08}, "neighbours": {"Y": "12 Zn at 3.08 Å and 4 Ag at 3.22 Å", "Ag": "12 Zn at 3.08 Å and 4 Y at 3.22 Å", "Zn": "6 Zn (3 at 2.62 and 3 at 2.63 Å), 3 Y at 3.08 Å and 3 Ag at 3.08 Å [icosahedron]"}, "lowest_mixture_of_other_formulas": [{"formula": "YZn5", "space_group": "P6/mmm", "share_of_atoms": 0.412, "formation_energy_eV_per_atom": -0.345, "structure_is_from": "the Materials Project"}, {"formula": "Y2Ag4Zn3", "space_group": "Fmmm", "share_of_atoms": 0.309, "formation_energy_eV_per_atom": -0.333, "structure_is_from": "Alexandria"}, {"formula": "Y2Ag2Zn15", "space_group": "R-3m", "share_of_atoms": 0.279, "formation_energy_eV_per_atom": -0.268, "structure_is_from": "Alexandria"}], "energy_above_that_mixture_meV_per_atom": 112}, "structure": {"cell": {"a": 7.431}, "sites": [["Y", "4a", 0, 0, 0], ["Ag", "4c", 0.25, 0.25, 0.25], ["Zn", "16e", 0.6252, 0.6252, 0.6252]], "relaxed_in": "r²SCAN", "before_relaxation": {"source": "a calculated one from the Alexandria database", "space_group": "F-43m", "cell": {"a": 7.518}, "sites": [["Y", "4a", 0, 0, 0], ["Ag", "4c", 0.25, 0.25, 0.25], ["Zn", "16e", 0.6252, 0.6252, 0.6252]]}}, "notes_on_the_results": {"notes": ["No lower state came from starting with parallel or opposed spins."]}, "run_times": {"relaxation_and_ground_state": ["The learned potential PET-MAD, first guess at the structure, which DFT may not use (6 atoms): 17 s on 4 vCPUs (AMD EPYC).", "r²SCAN single point, 10 runs: from 4 s (6 atoms, 432 k-points, light settings) to 54 s (12 atoms, 256 k-points, spin-polarised, light settings) on 4 vCPUs (Intel Xeon), summing to 2.9 min.", "r²SCAN relaxation (6 atoms, 7×7×7 k-mesh, 4 steps): 14 s on 4 vCPUs (Intel Xeon).", "r²SCAN single point with band energies (6 atoms, 432 k-points, bands at 83 k-points): 21 s on 4 vCPUs (Intel Xeon).", "Together these used 15 vCPU-minutes."]}}